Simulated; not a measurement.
{"formula": "LaAlSe2", "space_group": "Pm", "property": "relaxed structure and formation energy", "method": {"name": "r²SCAN", "program": "dft", "known_error": "On compounds other than oxides and halides in our tests, it missed measured formation enthalpies by 0.06 eV per atom and volumes by 1.6% on average. Its competing phases and elements may have used any of our builds. Put on one zero, their energies agreed within 0.13 meV per atom in nine of ten, but about one magnetic run in fifty ended in another state."}, "notes": ["A learned potential took the relaxation's first steps, and DFT finished it. No distortion of lower symmetry was looked for, except any that an order of spins or orbitals brings, so the crystal may be unstable against one.", "The hull is built from a list of measured and predicted phases of these elements, in the same method. Most of those were relaxed by a learned potential and then loosely by DFT, which in a few left the potential's cell as it was.", "A label such as Se1 counts that element's sites, in the structure's order.", "The formation energy is relative to double hcp La, fcc Al and trigonal Se.", "Our list of phases has no other structure of this formula, so none was compared."], "caution": "Some of these results are doubtful; see the notes after them.", "structure": {"cell": {"a": 4.287, "b": 4.168, "c": 5.939, "beta": 109.66}, "sites": [["La", "1a", 0, 0, 0], ["Al", "1b", 0.3596, 0.5, 0.424], ["Se", "1a", 0.7109, 0, 0.421], ["Se", "1b", 0.4332, 0.5, 0.8499]], "relaxed_in": "r²SCAN", "before_relaxation": {"source": "a calculated one from the Alexandria database", "space_group": "Pm", "cell": {"a": 4.247, "b": 4.204, "c": 5.933, "beta": 109.59}, "sites": [["La", "1a", 0, 0, 0], ["Al", "1b", 0.3473, 0.5, 0.4229], ["Se", "1a", 0.7152, 0, 0.4226], ["Se", "1b", 0.4354, 0.5, 0.8562]]}}, "values": {"formation_energy_eV_per_atom": -1.574, "energy_above_hull_meV_per_atom": 120, "cohesive_energy_eV_per_atom": 4.72, "band_gap_eV": 0.48, "gap_is_direct": false, "least_direct_gap_eV": 1.17, "density_g_per_cm3": 5.38, "volume_Å3_per_atom": 24.98, "magnetic_order": "none", "dimensions_of_bonding": 3, "is_polar": true, "nearest_neighbours_Å": {"Al–Se": 2.44, "La–Se": 3.1}, "neighbours": {"La": "7 Se at 3.10 to 3.24 Å and 2 Al at 3.23 Å", "Al": "3 Se (1 at 2.44 and 2 at 2.57 Å) and 2 La at 3.23 Å [AlSe₃, with angles of 98 and 108°]", "Se1": "2 Al at 2.57 Å (108° apart) and 3 La (1 at 3.14, 1 at 3.23 and 1 at 3.24 Å)", "Se2": "1 Al at 2.44 Å and 4 La (2 at 3.10 and 2 at 3.11 Å)"}, "lowest_mixture_of_other_formulas": [{"formula": "La9Al5Se21", "space_group": "R3", "share_of_atoms": 0.583, "formation_energy_eV_per_atom": -1.898, "structure_is_from": "the Materials Project"}, {"formula": "La2Se3", "space_group": "Pnma", "share_of_atoms": 0.25, "formation_energy_eV_per_atom": -2.348, "structure_is_by_analogy": true}, {"formula": "Al", "share_of_atoms": 0.167}], "energy_above_that_mixture_meV_per_atom": 120}, "notes_on_the_results": {"notes": ["With a gap as narrow as this crystal's, r²SCAN can put the wrong valley lowest, as it does in Ge.", "Through its 7 Se, La shares faces with 2 La, edges with 2 La and 2 Al, and corners with 8 La and 6 Al. Through its 3 Se, Al shares edges with 2 La, and corners with 6 La and 2 Al (Al–Se–Al 108°).", "No moments survive from a start with parallel spins.", "The band gap is indirect, from a point near k = (0.47, 0, −0.36) to a point near k = (0.01, 0, −0.34). The least direct gap lies at a point near k = (0.44, 0, −0.28). Here k is in the reciprocal axes of the conventional cell.", "In r²SCAN, a gap as narrow as this crystal's is often half the real one, or less."]}, "run_times": {"relaxation_and_ground_state": ["The learned potential PET-MAD, first guess at the structure, which DFT may not use (4 atoms): 13 s on 4 vCPUs (AMD EPYC).", "r²SCAN single point, 3 runs (4 atoms): from 11 s (90 k-points, spin-polarised) to 15 s (400 k-points) on 4 vCPUs (AMD EPYC), summing to 41 s.", "r²SCAN relaxation (4 atoms, 180 k-points, 6 steps): 17 s on 4 vCPUs (AMD EPYC).", "r²SCAN single point with band energies, 4 runs (4 atoms, 216 k-points): from 9 s (bands at 10 k-points) to 17 s (bands at 358 k-points) on 4 vCPUs (AMD EPYC), summing to 48 s.", "Together these used 7.9 vCPU-minutes."]}}